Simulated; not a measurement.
{"series": "dissociative adsorption, as the site changes (reaction: Si₂H₆(g) → Si₂H₅* + H*; crystal: Si; face: (001)-2×1; cover of the other sites: none)", "what_changes": "the site", "about": "These values are gathered from the members' own records, and the series may have further members that aren't given here. A pair of members is compared in the methods that have both. The methods disagree on it if two put it in opposite orders, each by more than any stated margin, and it's otherwise too close to tell if one is within that margin. Signs are counted likewise. A percentage is null where the mean size is within the margin. Agreement between methods doesn't show that they're right.", "quantities": [{"quantity": "the barrier from the lowest earlier minimum on the surface to the saddle, in eV", "methods_and_checks": ["Plane-wave PAW DFT on slabs in the DFT code, with no zero-point terms. A learned potential proposed the structures, r²SCAN+rVV10 converged them, and any other method is a single point on those. This sort of step missed our check against measurements. Against 3 measured activation energies of hydrides' and HCl's sticking on Si(001) and Ge(001), with zero-point terms added and the lowest of our mechanisms for each, r²SCAN+rVV10 was off by 0.33 eV on average (98% of their mean size), and too low in each. On the same structures the error was 0.26 eV (77%) in HSE06-D3(BJ), 0.21 eV (62%) in rev-vdW-DF2, 0.19 eV (57%) in RPBE. An apparent activation energy of sticking is only a rough measure of the saddle's energy from the gas. RPBE has no dispersion term, so can put a state that dispersion binds, as it does a large adsorbed molecule, far too high. The methods' agreement is therefore also counted without it."], "members": [{"member": "at facing atoms of two dimer rows (bare Si and bare Si)", "note": "Its own record lists a doubt. Its saddle is very loose, or another motion's.", "r²SCAN+rVV10": 0.02, "HSE06-D3(BJ)": -0.03, "rev-vdW-DF2": 0.03, "RPBE": 0.13}, {"member": "at neighbouring atoms of two dimers in one row (bare Si and bare Si)", "note": "Its own record lists a doubt.", "r²SCAN+rVV10": 0.12, "HSE06-D3(BJ)": 0.21, "rev-vdW-DF2": 0.19, "RPBE": 0.11}, {"member": "at the two atoms of one dimer (bare Si and bare Si)", "r²SCAN+rVV10": 0.17, "HSE06-D3(BJ)": 0.23, "rev-vdW-DF2": 0.26, "RPBE": 0.18}], "agreement": {"margin": 0.03, "all methods but RPBE": {"on_each_member's_sign": {"agree": 2, "disagree": 0, "too_close_to_tell": 1}, "on_each_pair's_order": {"agree": 2, "disagree": 0, "too_close_to_tell": 1}}, "all methods": {"on_each_member's_sign": {"agree": 2, "disagree": 0, "too_close_to_tell": 1}, "on_each_pair's_order": {"agree": 1, "disagree": 0, "too_close_to_tell": 2}}, "HSE06-D3(BJ) against r²SCAN+rVV10": {"on_each_member's_sign": {"agree": 2, "disagree": 0, "too_close_to_tell": 1}, "on_each_pair's_order": {"agree": 2, "disagree": 0, "too_close_to_tell": 1}, "mean_difference": 0.0333, "mean_absolute_difference_as_percent_of_the_mean_size": 64.5, "mean_absolute_difference_in_changes_between_members_as_percent_of_their_mean_size": 93.3}, "rev-vdW-DF2 against r²SCAN+rVV10": {"on_each_member's_sign": {"agree": 2, "disagree": 0, "too_close_to_tell": 1}, "on_each_pair's_order": {"agree": 3, "disagree": 0}, "mean_difference": 0.0567, "mean_absolute_difference_as_percent_of_the_mean_size": 54.8, "mean_absolute_difference_in_changes_between_members_as_percent_of_their_mean_size": 53.3}, "RPBE against r²SCAN+rVV10": {"on_each_member's_sign": {"agree": 2, "disagree": 0, "too_close_to_tell": 1}, "on_each_pair's_order": {"agree": 2, "disagree": 0, "too_close_to_tell": 1}, "mean_difference": 0.0367, "mean_absolute_difference_as_percent_of_the_mean_size": 41.9, "mean_absolute_difference_in_changes_between_members_as_percent_of_their_mean_size": 80.0}}}, {"quantity": "the largest rise on the whole way from the reactants to the products, any desorption included, in eV", "methods_and_checks": ["Plane-wave PAW DFT on slabs in the DFT code, with no zero-point terms. A learned potential proposed the structures, r²SCAN+rVV10 converged them, and any other method is a single point on those. This sort of step missed our check against measurements. Against 3 measured activation energies of hydrides' and HCl's sticking on Si(001) and Ge(001), with zero-point terms added and the lowest of our mechanisms for each, r²SCAN+rVV10 was off by 0.33 eV on average (98% of their mean size), and too low in each. On the same structures the error was 0.26 eV (77%) in HSE06-D3(BJ), 0.21 eV (62%) in rev-vdW-DF2, 0.19 eV (57%) in RPBE. An apparent activation energy of sticking is only a rough measure of the saddle's energy from the gas. RPBE has no dispersion term, so can put a state that dispersion binds, as it does a large adsorbed molecule, far too high. The methods' agreement is therefore also counted without it."], "members": [{"member": "at facing atoms of two dimer rows (bare Si and bare Si)", "note": "Its own record lists a doubt. Its saddle is very loose, or another motion's.", "r²SCAN+rVV10": 0.02, "HSE06-D3(BJ)": 0.0, "rev-vdW-DF2": 0.03, "RPBE": 0.26}, {"member": "at neighbouring atoms of two dimers in one row (bare Si and bare Si)", "note": "Its own record lists a doubt.", "r²SCAN+rVV10": 0.12, "HSE06-D3(BJ)": 0.21, "rev-vdW-DF2": 0.19, "RPBE": 0.25}, {"member": "at the two atoms of one dimer (bare Si and bare Si)", "r²SCAN+rVV10": 0.17, "HSE06-D3(BJ)": 0.23, "rev-vdW-DF2": 0.26, "RPBE": 0.31}], "agreement": {"margin": 0.03, "all methods but RPBE": {"on_each_member's_sign": {"agree": 2, "disagree": 0, "too_close_to_tell": 1}, "on_each_pair's_order": {"agree": 2, "disagree": 0, "too_close_to_tell": 1}}, "all methods": {"on_each_member's_sign": {"agree": 2, "disagree": 0, "too_close_to_tell": 1}, "on_each_pair's_order": {"agree": 1, "disagree": 0, "too_close_to_tell": 2}}, "HSE06-D3(BJ) against r²SCAN+rVV10": {"on_each_member's_sign": {"agree": 2, "disagree": 0, "too_close_to_tell": 1}, "on_each_pair's_order": {"agree": 2, "disagree": 0, "too_close_to_tell": 1}, "mean_difference": 0.0433, "mean_absolute_difference_as_percent_of_the_mean_size": 54.8, "mean_absolute_difference_in_changes_between_members_as_percent_of_their_mean_size": 73.3}, "rev-vdW-DF2 against r²SCAN+rVV10": {"on_each_member's_sign": {"agree": 2, "disagree": 0, "too_close_to_tell": 1}, "on_each_pair's_order": {"agree": 3, "disagree": 0}, "mean_difference": 0.0567, "mean_absolute_difference_as_percent_of_the_mean_size": 54.8, "mean_absolute_difference_in_changes_between_members_as_percent_of_their_mean_size": 53.3}, "RPBE against r²SCAN+rVV10": {"on_each_member's_sign": {"agree": 2, "disagree": 0, "too_close_to_tell": 1}, "on_each_pair's_order": {"agree": 2, "disagree": 0, "too_close_to_tell": 1}, "mean_difference": 0.17, "mean_absolute_difference_as_percent_of_the_mean_size": 164.5, "mean_absolute_difference_in_changes_between_members_as_percent_of_their_mean_size": 73.3}}}, {"quantity": "the saddle's energy from the gas, in eV", "methods_and_checks": ["Plane-wave PAW DFT on slabs in the DFT code, with no zero-point terms. A learned potential proposed the structures, r²SCAN+rVV10 converged them, and any other method is a single point on those. This sort of step missed our check against measurements. Against 3 measured activation energies of hydrides' and HCl's sticking on Si(001) and Ge(001), with zero-point terms added and the lowest of our mechanisms for each, r²SCAN+rVV10 was off by 0.33 eV on average (98% of their mean size), and too low in each. On the same structures the error was 0.26 eV (77%) in HSE06-D3(BJ), 0.21 eV (62%) in rev-vdW-DF2, 0.19 eV (57%) in RPBE. An apparent activation energy of sticking is only a rough measure of the saddle's energy from the gas. RPBE has no dispersion term, so can put a state that dispersion binds, as it does a large adsorbed molecule, far too high. The methods' agreement is therefore also counted without it."], "members": [{"member": "at facing atoms of two dimer rows (bare Si and bare Si)", "note": "Its own record lists a doubt. Its saddle is very loose, or another motion's.", "r²SCAN+rVV10": -0.61, "HSE06-D3(BJ)": -0.86, "rev-vdW-DF2": -0.58, "RPBE": 0.26}, {"member": "at neighbouring atoms of two dimers in one row (bare Si and bare Si)", "note": "Its own record lists a doubt.", "r²SCAN+rVV10": -0.51, "HSE06-D3(BJ)": -0.62, "rev-vdW-DF2": -0.42, "RPBE": 0.25}, {"member": "at the two atoms of one dimer (bare Si and bare Si)", "r²SCAN+rVV10": -0.46, "HSE06-D3(BJ)": -0.6, "rev-vdW-DF2": -0.35, "RPBE": 0.31}], "agreement": {"margin": 0.03, "all methods but RPBE": {"on_each_member's_sign": {"agree": 3, "disagree": 0}, "on_each_pair's_order": {"agree": 2, "disagree": 0, "too_close_to_tell": 1}}, "all methods": {"on_each_member's_sign": {"agree": 0, "disagree": 3}, "on_each_pair's_order": {"agree": 1, "disagree": 0, "too_close_to_tell": 2}}, "HSE06-D3(BJ) against r²SCAN+rVV10": {"on_each_member's_sign": {"agree": 3, "disagree": 0}, "on_each_pair's_order": {"agree": 2, "disagree": 0, "too_close_to_tell": 1}, "mean_difference": -0.167, "mean_absolute_difference_as_percent_of_the_mean_size": 31.6, "mean_absolute_difference_in_changes_between_members_as_percent_of_their_mean_size": 93.3}, "rev-vdW-DF2 against r²SCAN+rVV10": {"on_each_member's_sign": {"agree": 3, "disagree": 0}, "on_each_pair's_order": {"agree": 3, "disagree": 0}, "mean_difference": 0.0767, "mean_absolute_difference_as_percent_of_the_mean_size": 14.6, "mean_absolute_difference_in_changes_between_members_as_percent_of_their_mean_size": 53.3}, "RPBE against r²SCAN+rVV10": {"on_each_member's_sign": {"agree": 0, "disagree": 3}, "on_each_pair's_order": {"agree": 2, "disagree": 0, "too_close_to_tell": 1}, "mean_difference": 0.8, "mean_absolute_difference_as_percent_of_the_mean_size": 151.9, "mean_absolute_difference_in_changes_between_members_as_percent_of_their_mean_size": 73.3}}}, {"quantity": "the adsorption energy, in eV", "methods_and_checks": ["Plane-wave PAW DFT on slabs in the DFT code, with no zero-point terms. A learned potential proposed the structures, r²SCAN+rVV10 converged them, and any other method is a single point on those. This sort of step missed our check against measurements. Against 3 measured activation energies of hydrides' and HCl's sticking on Si(001) and Ge(001), with zero-point terms added and the lowest of our mechanisms for each, r²SCAN+rVV10 was off by 0.33 eV on average (98% of their mean size), and too low in each. On the same structures the error was 0.26 eV (77%) in HSE06-D3(BJ), 0.21 eV (62%) in rev-vdW-DF2, 0.19 eV (57%) in RPBE. An apparent activation energy of sticking is only a rough measure of the saddle's energy from the gas. RPBE has no dispersion term, so can put a state that dispersion binds, as it does a large adsorbed molecule, far too high. The methods' agreement is therefore also counted without it."], "members": [{"member": "at facing atoms of two dimer rows (bare Si and bare Si)", "note": "Its own record lists a doubt.", "r²SCAN+rVV10": -0.63, "HSE06-D3(BJ)": -0.83, "rev-vdW-DF2": -0.61, "RPBE": 0.14}, {"member": "at neighbouring atoms of two dimers in one row (bare Si and bare Si)", "note": "Its own record lists a doubt.", "r²SCAN+rVV10": -0.63, "HSE06-D3(BJ)": -0.83, "rev-vdW-DF2": -0.61, "RPBE": 0.13}, {"member": "at the two atoms of one dimer (bare Si and bare Si)", "r²SCAN+rVV10": -0.63, "HSE06-D3(BJ)": -0.83, "rev-vdW-DF2": -0.61, "RPBE": 0.14}], "agreement": {"margin": 0.03, "all methods but RPBE": {"on_each_member's_sign": {"agree": 3, "disagree": 0}, "on_each_pair's_order": {"agree": 0, "disagree": 0, "too_close_to_tell": 3}}, "all methods": {"on_each_member's_sign": {"agree": 0, "disagree": 3}, "on_each_pair's_order": {"agree": 0, "disagree": 0, "too_close_to_tell": 3}}, "HSE06-D3(BJ) against r²SCAN+rVV10": {"on_each_member's_sign": {"agree": 3, "disagree": 0}, "on_each_pair's_order": {"agree": 0, "disagree": 0, "too_close_to_tell": 3}, "mean_difference": -0.2, "mean_absolute_difference_as_percent_of_the_mean_size": 31.7, "mean_absolute_difference_in_changes_between_members_as_percent_of_their_mean_size": null}, "rev-vdW-DF2 against r²SCAN+rVV10": {"on_each_member's_sign": {"agree": 3, "disagree": 0}, "on_each_pair's_order": {"agree": 0, "disagree": 0, "too_close_to_tell": 3}, "mean_difference": 0.02, "mean_absolute_difference_as_percent_of_the_mean_size": 3.2, "mean_absolute_difference_in_changes_between_members_as_percent_of_their_mean_size": null}, "RPBE against r²SCAN+rVV10": {"on_each_member's_sign": {"agree": 0, "disagree": 3}, "on_each_pair's_order": {"agree": 0, "disagree": 0, "too_close_to_tell": 3}, "mean_difference": 0.767, "mean_absolute_difference_as_percent_of_the_mean_size": 121.7, "mean_absolute_difference_in_changes_between_members_as_percent_of_their_mean_size": null}}}, {"quantity": "the reaction energy, in eV", "methods_and_checks": ["Plane-wave PAW DFT on slabs in the DFT code, with no zero-point terms. A learned potential proposed the structures, r²SCAN+rVV10 converged them, and any other method is a single point on those. This sort of step missed our check against measurements. Against 3 measured activation energies of hydrides' and HCl's sticking on Si(001) and Ge(001), with zero-point terms added and the lowest of our mechanisms for each, r²SCAN+rVV10 was off by 0.33 eV on average (98% of their mean size), and too low in each. On the same structures the error was 0.26 eV (77%) in HSE06-D3(BJ), 0.21 eV (62%) in rev-vdW-DF2, 0.19 eV (57%) in RPBE. An apparent activation energy of sticking is only a rough measure of the saddle's energy from the gas. RPBE has no dispersion term, so can put a state that dispersion binds, as it does a large adsorbed molecule, far too high. The methods' agreement is therefore also counted without it."], "members": [{"member": "at facing atoms of two dimer rows (bare Si and bare Si)", "note": "Its own record lists a doubt.", "r²SCAN+rVV10": -2.36, "HSE06-D3(BJ)": -2.45, "rev-vdW-DF2": -1.92, "RPBE": -1.21}, {"member": "at neighbouring atoms of two dimers in one row (bare Si and bare Si)", "note": "Its own record lists a doubt. In RPBE another of its products lies lower.", "r²SCAN+rVV10": -2.43, "HSE06-D3(BJ)": -2.53, "rev-vdW-DF2": -2.02, "RPBE": -1.33}, {"member": "at the two atoms of one dimer (bare Si and bare Si)", "r²SCAN+rVV10": -2.54, "HSE06-D3(BJ)": -2.69, "rev-vdW-DF2": -2.3, "RPBE": -1.59}], "agreement": {"margin": 0.03, "all methods but RPBE": {"on_each_member's_sign": {"agree": 3, "disagree": 0}, "on_each_pair's_order": {"agree": 3, "disagree": 0}}, "all methods": {"on_each_member's_sign": {"agree": 3, "disagree": 0}, "on_each_pair's_order": {"agree": 3, "disagree": 0}}, "HSE06-D3(BJ) against r²SCAN+rVV10": {"on_each_member's_sign": {"agree": 3, "disagree": 0}, "on_each_pair's_order": {"agree": 3, "disagree": 0}, "mean_difference": -0.113, "mean_absolute_difference_as_percent_of_the_mean_size": 4.6, "mean_absolute_difference_in_changes_between_members_as_percent_of_their_mean_size": 33.3}, "rev-vdW-DF2 against r²SCAN+rVV10": {"on_each_member's_sign": {"agree": 3, "disagree": 0}, "on_each_pair's_order": {"agree": 3, "disagree": 0}, "mean_difference": 0.363, "mean_absolute_difference_as_percent_of_the_mean_size": 14.9, "mean_absolute_difference_in_changes_between_members_as_percent_of_their_mean_size": 111.1}, "RPBE against r²SCAN+rVV10": {"on_each_member's_sign": {"agree": 3, "disagree": 0}, "on_each_pair's_order": {"agree": 3, "disagree": 0}, "mean_difference": 1.07, "mean_absolute_difference_as_percent_of_the_mean_size": 43.7, "mean_absolute_difference_in_changes_between_members_as_percent_of_their_mean_size": 111.1}}}]}